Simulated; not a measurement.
{"material": "amorphous SiO₂/largely crystalline HfO₂ with an oxide layer of 75% P and 25% Ti", "family": "dipole layers between amorphous silica and largely crystalline hafnia", "design": {"dopant": "P", "codopant": "Ti", "share": 25}, "added_cations_1e14_per_cm2": {"P": 5.44, "Ti": 1.81}, "method": "Learned potentials made this structure. NEP89 quenched the two films, and PET-MAD relaxed them, and then, with every mass set to 25 u, melted the middle of the stack at 5000 K, held it at 3200 K for 4.5 ps, cooled it to 1400 K in 9 ps and then to 100 K, and relaxed it. r²SCAN at 500 eV (PAW, Γ point, dipole correction) then relaxed it for up to 12 steps, towards 0.12 eV/Å. Atoms tagged 0 stayed where the potentials put them, and those tagged 2 moved as one body. The undoped stacks' and crystalline oxides' values were calculated beforehand in the DFT code, with the same PAW files. A threshold shift is the vacuum step of a blank, which is the same stack with a layer of HfO₂, less this stack's. Each film's order is measured by the strongest Bragg peak of its outermost 12 cations, which is 1 in a perfect crystal. With only that many atoms, even a glass has a sizeable peak by chance. They are mostly atoms that are held during the melt, so either film can be less ordered nearer the layer. A cell counts only if a chain of bonds to oxygen joins the silica to the hafnia. By our own rule, a bond is within 1.25 times the sum of two covalent radii, or 3.1 Å for Ag, Cd, Hg, Tl, Pb, Bi and Po. This test wasn't applied to the blank's cells, or to those of the check against measurements. In trials with P alone, no chain of bonds joined the silica to the hafnia in 3 of 16 cells. The shift of such a cell is that of two separate faces with the oxide between them, and not of a bonded gate stack.", "check_against_measurements": "This method missed its check: for six elements, differences between mean shifts were 0.32 V off, where 0.25 was allowed and predicting no change gives 0.44. That supports a large change's direction, and not its size. The other quantities are unchecked. No measured shift was compared for P. Measured with Ti alone, in other stacks: about +0.25 V for 1 nm of its oxide (Maeng et al., Applied Physics Letters 96, 082905, 2010).", "limits": "There is no silicon channel, gate metal or fixed charge, and the layer was put at the interface by hand. The potentials have no explicit long-range electrostatics. PET-MAD's energies favour large dipoles more than r²SCAN's do, so it probably exaggerates differences between layers. The slab's free faces can set its gap. The melt's height is fixed by an assumed volume for each oxide, which the added thickness mostly repeats.", "zero_of_the_shifts": "The blank only adds HfO₂ to HfO₂, which should shift nothing, yet its vacuum step lies 0.26 ± 0.05 V from that of the stack with no layer, for an unknown cause. So the zero of these shifts is unsure by about that much, and those from the blank were mostly more negative than the measured ones.", "threshold_shift_of_all_cells_V": {"mean": -0.419, "standard_error": 0.09, "cells": 112, "mean_from_the_stack_with_no_layer": -0.178}, "r2SCAN": {"vacuum_step_hafnia_less_silica_eV": -1.353, "slab_gap_eV": 3.434, "highest_filled_state_shares": {"O": 0.95, "Si": 0.0, "Hf": 0.05, "P": 0.0, "Ti": 0.0}, "lowest_empty_state_shares": {"O": 0.21, "Si": 0.02, "Hf": 0.0, "P": 0.01, "Ti": 0.76}, "threshold_shift_V": -0.476, "largest_force_left_eV_per_angstrom": 0.103, "dopants": {"P": {"effective_coordination_number": 3.95, "oxygen_bond_angstrom": 1.536, "share_of_its_oxygens_on_Si": 0.25, "share_of_its_oxygens_on_Hf": 0.62}, "Ti": {"effective_coordination_number": 4.12, "oxygen_bond_angstrom": 1.836, "share_of_its_oxygens_on_Si": 0.67, "share_of_its_oxygens_on_Hf": 0.11}}, "strongest_Bragg_peak_of_the_outermost": {"Hf": 1.0, "Si": 0.77}, "fewest_bonds_to_cut_to_part_the_films": 6, "Si_O_Si_bridges": 41, "oxygens_on_one_Si": 14, "O_O_bonds": 0}, "structure_from_the_learned_potentials": {"cell_angstrom": [10.5, 10.5, 30.0], "elements": "O O Si O O Si O O O O Si Si O Si O O Si Si Si O Si O O O Si Si O O O O Si Si O O O O Si O O O O O Si O Si Si O Si O O O O Si O O O O O O O O Si O Si Si Si O O Si O O O O O Hf O O O O O O Hf Hf Hf Hf O Hf Hf O O O O O O O Hf O Hf O O O O O O Hf O Hf Hf O O Hf O Hf O O O O O Hf Hf Hf O O Hf O O O Hf O O O Hf Hf O O Hf O O O O Hf Hf O O O O O P O Ti Ti O O P O P O O O O O O O P P O O O O O P", "tags": "100111001101111001110010100101000110100000010100001100010110011111110101211221212111122111112222212112211222112221221111111122221112212212112222111111111111111111111111111", "positions_angstrom": [[9.151, 5.219, 12.755], [4.109, 6.675, 7.404], [1.584, 4.051, 7.928], [7.608, 4.267, 14.787], [7.9, 2.87, 12.184], [1.472, 3.521, 13.487], [2.352, 7.379, 5.651], [8.678, 5.124, 7.545], [3.26, 2.277, 9.967], [6.217, 3.221, 10.169], [1.629, 8.667, 6.372], [8.871, 6.703, 13.272], [8.926, 6.73, 14.902], [1.592, 8.989, 9.528], [7.827, 1.183, 10.281], [1.655, 8.47, 7.998], [7.398, 9.168, 8.461], [2.617, 8.641, 12.188], [7.776, 10.35, 11.178], [5.74, 5.97, 16.054], [3.836, 0.393, 6.229], [2.869, 3.189, 7.46], [6.448, 5.464, 11.413], [0.127, 3.354, 7.763], [4.847, 5.528, 14.831], [7.943, 5.652, 6.181], [7.91, 9.407, 5.361], [0.115, 8.879, 10.212], [6.96, 10.434, 7.54], [4.598, 0.171, 10.385], [5.672, 6.67, 7.824], [6.789, 10.482, 5.92], [5.194, 10.15, 5.679], [2.07, 0.038, 9.502], [3.85, 9.554, 12.666], [5.534, 3.272, 6.586], [10.319, 9.064, 11.815], [0.074, 8.82, 5.884], [6.182, 8.06, 8.52], [6.534, 6.389, 6.493], [7.602, 4.289, 5.308], [2.514, 9.981, 5.977], [3.943, 3.288, 6.23], [6.482, 10.276, 12.144], [9.007, 8.393, 6.086], [4.904, 0.095, 11.977], [3.984, 0.674, 7.835], [2.973, 6.073, 6.398], [8.116, 2.613, 7.211], [3.692, 1.853, 5.476], [2.057, 3.524, 11.985], [1.731, 4.336, 9.518], [9.042, 3.619, 8.059], [3.614, 4.779, 5.576], [7.008, 1.477, 5.275], [5.217, 6.252, 13.429], [8.846, 6.849, 5.534], [2.575, 8.226, 10.612], [7.383, 7.259, 12.824], [8.65, 8.45, 7.685], [5.913, 5.393, 8.792], [3.493, 0.805, 9.377], [9.131, 10.131, 12.044], [7.709, 2.743, 10.592], [2.772, 3.686, 10.555], [5.61, 4.706, 10.213], [9.926, 7.685, 12.567], [4.064, 4.666, 10.661], [7.038, 2.917, 6.045], [7.766, 9.252, 10.009], [1.665, 5.462, 7.15], [4.65, 1.492, 12.803], [0.523, 6.038, 24.718], [4.608, 9.431, 21.084], [5.976, 4.025, 20.494], [8.163, 7.78, 22.71], [5.442, 0.784, 22.905], [4.533, 4.526, 19.208], [8.207, 2.528, 24.664], [5.581, 7.904, 19.232], [0.517, 2.538, 24.724], [3.583, 7.847, 20.135], [10.215, 7.899, 20.168], [0.535, 4.174, 20.783], [7.661, 5.591, 16.31], [0.516, 9.541, 24.725], [6.915, 4.279, 24.291], [6.602, 7.473, 20.932], [9.972, 4.524, 19.151], [4.756, 1.727, 18.323], [7.543, 4.58, 18.195], [8.666, 1.395, 15.736], [8.163, 4.277, 22.706], [8.207, 9.525, 24.67], [5.442, 4.284, 22.901], [1.665, 7.79, 24.296], [0.192, 0.786, 22.908], [1.311, 0.33, 20.877], [2.913, 7.795, 22.709], [3.113, 0.554, 19.85], [6.973, 2.346, 20.166], [8.163, 0.776, 22.712], [5.442, 7.787, 22.903], [4.639, 2.567, 21.141], [6.991, 8.994, 18.165], [0.19, 7.789, 22.909], [4.327, 2.535, 23.19], [6.913, 7.78, 24.294], [2.477, 2.63, 14.4], [4.802, 3.946, 14.556], [1.663, 0.789, 24.299], [8.212, 6.024, 24.664], [9.578, 2.534, 23.193], [1.76, 2.59, 20.552], [5.766, 2.532, 24.718], [2.958, 9.54, 24.669], [10.16, 6.127, 21.134], [3.233, 6.536, 18.472], [8.648, 1.17, 19.81], [10.003, 7.752, 16.456], [2.258, 1.948, 18.663], [6.901, 10.391, 19.754], [1.708, 8.788, 20.429], [5.16, 0.831, 20.262], [2.914, 4.287, 22.705], [2.964, 6.039, 24.66], [2.961, 2.542, 24.667], [9.58, 6.033, 23.192], [7.043, 5.642, 20.84], [9.469, 4.552, 16.762], [4.532, 6.443, 21.115], [9.576, 9.536, 23.196], [6.912, 0.779, 24.296], [9.87, 9.859, 20.971], [5.77, 6.033, 24.715], [4.33, 6.036, 23.187], [9.696, 2.489, 21.078], [0.192, 4.284, 22.907], [0.593, 0.9, 19.107], [0.16, 7.661, 18.287], [1.668, 4.287, 24.294], [4.326, 9.536, 23.194], [5.765, 9.532, 24.722], [2.913, 0.793, 22.712], [1.155, 7.244, 15.262], [2.445, 3.981, 18.061], [5.031, 9.882, 17.602], [2.084, 6.471, 14.374], [2.521, 7.266, 13.12], [8.745, 3.638, 13.575], [4.241, 2.255, 14.385], [5.305, 7.714, 11.396], [8.678, 10.444, 17.998], [6.043, 6.755, 12.206], [2.195, 5.244, 20.189], [3.107, 5.075, 18.945], [8.785, 3.512, 9.653], [9.765, 9.61, 15.937], [2.889, 0.736, 17.079], [1.246, 9.48, 12.485], [7.261, 9.787, 16.232], [4.928, 1.234, 15.801], [8.105, 7.411, 17.198], [4.428, 0.708, 17.174], [8.583, 0.079, 16.378], [10.487, 3.017, 13.698], [8.942, 2.482, 18.279], [8.18, 8.068, 19.801], [1.467, 5.142, 13.925], [3.346, 6.119, 15.177], [8.992, 3.989, 18.111]]}, "structure_after_r2SCAN": {"cell_angstrom": [10.5, 10.5, 30.0], "elements": "O O Si O O Si O O O O Si Si O Si O O Si Si Si O Si O O O Si Si O O O O Si Si O O O O Si O O O O O Si O Si Si O Si O O O O Si O O O O O O O O Si O Si Si Si O O Si O O O O O Hf O O O O O O Hf Hf Hf Hf O Hf Hf O O O O O O O Hf O Hf O O O O O O Hf O Hf Hf O O Hf O Hf O O O O O Hf Hf Hf O O Hf O O O Hf O O O Hf Hf O O Hf O O O O Hf Hf O O O O O P O Ti Ti O O P O P O O O O O O O P P O O O O O P", "tags": "100111001101111001110010100101000110100000010100001100010110011111110101211221212111122111112222212112211222112221221111111122221112212212112222111111111111111111111111111", "positions_angstrom": [[9.321, 5.174, 12.861], [4.109, 6.675, 7.404], [1.584, 4.051, 7.928], [7.912, 4.441, 14.969], [8.048, 2.955, 12.304], [1.688, 3.669, 13.468], [2.352, 7.379, 5.651], [8.678, 5.124, 7.545], [3.366, 2.333, 9.923], [6.319, 3.267, 10.297], [1.629, 8.667, 6.372], [9.096, 6.722, 13.077], [8.985, 7.082, 14.668], [1.665, 9.062, 9.488], [8.025, 1.26, 10.396], [1.655, 8.47, 7.998], [7.398, 9.168, 8.461], [2.774, 8.756, 12.086], [7.9, 10.377, 11.196], [5.923, 6.096, 15.983], [3.836, 0.393, 6.229], [2.869, 3.189, 7.46], [6.435, 5.534, 11.446], [0.127, 3.354, 7.763], [5.112, 5.808, 14.654], [7.943, 5.652, 6.181], [7.91, 9.407, 5.361], [0.196, 8.962, 10.162], [6.96, 10.434, 7.54], [4.714, 0.226, 10.324], [5.672, 6.67, 7.824], [6.789, 10.482, 5.92], [5.194, 10.15, 5.679], [2.119, 0.116, 9.5], [3.984, 9.672, 12.609], [5.534, 3.272, 6.586], [10.473, 9.07, 11.769], [0.074, 8.82, 5.884], [6.182, 8.06, 8.52], [6.534, 6.389, 6.493], [7.602, 4.289, 5.308], [2.514, 9.981, 5.977], [3.943, 3.288, 6.23], [6.596, 10.361, 12.153], [9.007, 8.393, 6.086], [5.036, 0.197, 11.911], [3.984, 0.674, 7.835], [2.973, 6.073, 6.398], [8.116, 2.613, 7.211], [3.692, 1.853, 5.476], [2.166, 3.518, 11.948], [1.752, 4.347, 9.512], [9.042, 3.619, 8.059], [3.614, 4.779, 5.576], [7.008, 1.477, 5.275], [5.654, 6.79, 13.481], [8.846, 6.849, 5.534], [2.707, 8.324, 10.521], [7.746, 7.365, 12.356], [8.65, 8.45, 7.685], [5.913, 5.393, 8.792], [3.558, 0.849, 9.371], [9.224, 10.042, 12.078], [7.832, 2.818, 10.711], [2.838, 3.72, 10.513], [5.662, 4.734, 10.24], [10.268, 7.6, 12.408], [4.106, 4.714, 10.639], [7.038, 2.917, 6.045], [7.803, 9.335, 9.985], [1.665, 5.462, 7.15], [4.769, 1.646, 12.644], [1.134, 6.752, 24.361], [5.229, 10.13, 20.73], [6.69, 4.706, 20.072], [8.774, 8.493, 22.352], [6.054, 1.498, 22.547], [5.183, 5.275, 18.874], [8.819, 3.241, 24.306], [6.158, 8.566, 18.903], [1.129, 3.252, 24.366], [4.166, 8.562, 19.78], [10.793, 8.603, 19.788], [1.196, 4.891, 20.468], [7.883, 6.043, 16.154], [1.127, 10.254, 24.367], [7.526, 4.992, 23.934], [7.18, 8.198, 20.619], [10.645, 5.152, 18.825], [5.411, 2.465, 17.988], [8.105, 5.163, 18.122], [8.997, 1.828, 15.155], [8.774, 4.99, 22.348], [8.818, 10.238, 24.312], [6.053, 4.998, 22.544], [2.276, 8.503, 23.938], [0.804, 1.5, 22.55], [1.908, 1.06, 20.518], [3.524, 8.509, 22.351], [3.721, 1.283, 19.503], [7.667, 2.992, 19.835], [8.774, 1.489, 22.354], [6.053, 8.501, 22.546], [5.32, 3.286, 20.765], [7.523, 9.631, 17.857], [0.802, 8.502, 22.551], [4.938, 3.248, 22.833], [7.525, 8.493, 23.937], [2.814, 2.95, 14.4], [5.12, 4.313, 14.047], [2.274, 1.502, 23.941], [8.823, 6.737, 24.307], [10.19, 3.247, 22.835], [2.404, 3.294, 20.196], [6.377, 3.246, 24.361], [3.57, 10.254, 24.311], [10.775, 6.836, 20.766], [3.837, 7.253, 18.114], [9.309, 1.828, 19.412], [10.272, 8.144, 16.129], [2.854, 2.678, 18.313], [7.544, 11.065, 19.42], [2.278, 9.499, 20.038], [5.799, 1.526, 19.914], [3.525, 5.0, 22.348], [3.575, 6.753, 24.302], [3.572, 3.256, 24.31], [10.192, 6.746, 22.835], [7.605, 6.374, 20.576], [9.918, 5.394, 16.538], [5.095, 7.185, 20.777], [10.188, 10.249, 22.838], [7.523, 1.493, 23.938], [10.46, 10.593, 20.588], [6.381, 6.746, 24.358], [4.942, 6.749, 22.829], [10.358, 3.157, 20.712], [0.804, 4.997, 22.55], [1.186, 1.62, 18.742], [0.579, 8.292, 17.894], [2.279, 5.0, 23.936], [4.937, 10.25, 22.836], [6.376, 10.246, 24.364], [3.524, 1.507, 22.354], [1.386, 7.45, 15.034], [3.107, 4.693, 17.709], [5.583, 10.579, 17.435], [2.312, 6.615, 14.203], [2.782, 7.34, 12.933], [8.942, 3.559, 13.785], [4.564, 2.602, 14.146], [5.495, 7.874, 11.23], [9.204, 11.116, 17.508], [6.275, 6.963, 12.054], [2.832, 5.944, 19.832], [3.756, 5.795, 18.592], [8.824, 3.575, 9.666], [10.12, 10.018, 15.485], [3.519, 1.441, 16.768], [1.39, 9.556, 12.421], [7.668, 10.296, 15.876], [5.583, 1.812, 15.511], [8.419, 7.929, 16.953], [5.05, 1.398, 16.902], [9.007, 0.551, 15.917], [10.751, 3.121, 13.768], [9.583, 3.16, 17.845], [8.765, 8.766, 19.479], [1.661, 5.303, 13.787], [3.575, 6.279, 15.009], [9.588, 4.675, 17.852]]}, "notes_on_the_results": {"note": "This is one small cell. Its step scatters from cell to cell by 0.6 to 1.2 V, depending on the layer, so only the mean of many is a prediction. A state's shares are as the DFT code divides it among the atoms, and another division would give other shares. In 32 of the 112 cells in the mean, cutting 3 bonds or fewer would part the two films. The other 80 have a mean shift of −0.44 ± 0.11 V."}, "run_times": ["melt and quench of 2 cells with the learned potential PET-MAD, 64 runs (171 atoms): 2,286 to 6,537 s each on 4 vCPUs (AMD EPYC, Intel Xeon).", "r²SCAN relaxation, 127 runs (171 atoms): 95 to 1,172 s each on 16 vCPUs (AMD EPYC, Intel Xeon).", "HSE06 single point, 3 runs (171 atoms): 509 to 821 s each on 16 vCPUs (AMD EPYC, Intel Xeon)."]}